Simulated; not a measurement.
{"formula": "CePaCo2P2", "space_group": "P-3m1", "property": "Bader charges", "method": {"name": "r²SCAN, with Bader's analysis of the density", "program": "our DFT code", "known_error": "In our tests on over 100 crystals, our DFT code's and VASP's mean charges of an element differed by 0.01 e in the median, and by about 0.3 e at most, in perchlorates, where our DFT code's match a calculation with all the electrons."}, "notes": ["A Bader charge is not an oxidation state: in a salt it's usually smaller, and in an alloy it also counts how the atoms share the space.", "Our own script averages the atoms' charges, and gives any maximum of the density on a bond between two like atoms of a non-metal or metalloid to those atoms.", "Electrons between the atoms, as in an electride, count as an atom's unless the density has a maximum there.", "The values leave out spin–orbit coupling.", "The remaining notes are on the crystal's structure and ground state.", "Few compounds of Pa have been made, so a missing competing phase is likelier than usual.", "r²SCAN leaves the 4f electron of trivalent Ce at the Fermi level, which can make an insulator a metal. A partly filled 4f shell has several states in r²SCAN, and a calculation can end in one that is up to 0.1 eV per atom above the lowest. r²SCAN puts the magnetic metals Cr, Fe and Co too low in energy beside many of their compounds, so one that has been made can seem unstable, most of all where that element is among its competing phases.", "DFT can miss strong correlation in the 5f bands of protactinium, so the real states at the Fermi level may be quite different.", "r²SCAN can give a metal moments that are too large, or that the real one lacks, and can choose the wrong order."], "values": {"mean_charges_e": {"Ce": 1.52, "Pa": 1.62, "Co": -0.4, "P": -1.17}, "mean_basin_volumes_Å3": {"Ce": 19.1, "Pa": 19.2, "Co": 13.5, "P": 18.2}}, "structure": {"cell": {"a": 3.88, "c": 7.811}, "sites": [["Ce", "1a", 0, 0, 0], ["Pa", "1b", 0, 0, 0.5], ["Co", "2d", "1/3", "2/3", 0.2827], ["P", "2d", "1/3", "2/3", 0.7555]], "relaxed_in": "r²SCAN", "starting_structure": "a calculated one from the Alexandria database"}, "ground_state": {"method": "r²SCAN", "program": "our DFT code", "energy_above_hull_meV_per_atom": 14, "magnetic_order": "antiferromagnetic"}, "run_times": {"this_property": ["Our DFT code, r²SCAN single point with Bader charges (12 atoms, 676 k-points, spin-polarised): 82 s on 16 vCPUs (Intel Xeon)."]}}